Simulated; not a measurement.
{"formula": "MnGe2O6", "space_group": "P4_2/mnm", "property": "electric field gradients and quadrupole couplings", "method": {"name": "r²SCAN+U (U = 1.7 eV on Mn)", "program": "dft", "known_error": "In our tests on 74 crystals, none a known magnet or with a U, 83 quadrupole couplings lay typically 10% from the measured ones, but small ones can be far off, and in four salts with nearly degenerate d orbitals Fe's Mössbauer splittings were mostly 1.6 to 3 times too large."}, "notes": ["The gradients are for atoms at rest. Vzz is the tensor's principal value of largest size. A coupling is the size of eQVzz/h, for the isotope's tabulated quadrupole moment Q (Stone, IAEA, INDC(NDS)-0833, 2021). A site's number counts its element's sites in the structure's order.", "The gradients are those of the magnetic state, whose order, uneven filling of the orbitals or slight distortion can give a site a gradient or an asymmetry that the structure's symmetry forbids. Where it makes a site's atoms differ, the largest is given. An NQR line leaves out the hyperfine field of that order, which would split it.", "The remaining notes are on the crystal's structure and ground state.", "In our tests on oxides, the gap in r²SCAN with a U missed measured ones by 0.5 eV on average, and was about as often too wide as too narrow.", "r²SCAN+U can choose the wrong magnetic order, or give one to a crystal that really has none."], "structure": {"cell": {"a": 4.403, "c": 8.645}, "sites": [["Mn", "2a", 0, 0, 0], ["Ge", "4e", 0, 0, 0.3334], ["O", "4f", 0.3065, 0.3065, 0], ["O", "8j", 0.3059, 0.3059, 0.3322]], "relaxed_in": "r²SCAN+U (U = 1.7 eV on Mn)", "starting_structure": "a calculated one from the Alexandria database"}, "values": {"sites": {"Mn": {"Vzz_1e21_V_per_m2": -1.31, "asymmetry": 0.13, "Vzz_axis": "along c", "isotope": "55Mn", "quadrupole_coupling_size_MHz": 10.4, "highest_NQR_line_MHz": 3.11}, "Ge": {"Vzz_1e21_V_per_m2": -3.14, "asymmetry": 0.6, "isotope": "73Ge", "quadrupole_coupling_size_MHz": 14.9, "highest_NQR_line_MHz": 2.41}, "O1": {"Vzz_1e21_V_per_m2": -13.1, "asymmetry": 0.15, "isotope": "17O", "quadrupole_coupling_size_MHz": 8.14, "highest_NQR_line_MHz": 2.43}, "O2": {"Vzz_1e21_V_per_m2": -12.4, "asymmetry": 0.14, "isotope": "17O", "quadrupole_coupling_size_MHz": 7.7, "highest_NQR_line_MHz": 2.3}}}, "ground_state": {"method": "r²SCAN+U", "program": "dft", "energy_above_hull_meV_per_atom": 0, "magnetic_order": "ferromagnetic"}, "notes_on_the_results": {"notes": ["By Löwdin's projections, Mn's d orbitals hold 4.92 electrons, and dxy + dx²−y² − (dxz + dyz)/2 − dz² is +0.04, with z along the axis of Vzz. These counts move charge from anions to cations, so they compare only between sites with like neighbours, and to about 0.03 electron. A positive imbalance makes Vzz more positive, but uneven p orbitals, which aren't counted, often outweigh it.", "The remaining notes are on the crystal's structure and ground state.", "The gap depends on the magnetic order: on the k-points of the final runs in r²SCAN+U, an order with opposed spins at +0.8 meV per Mn has a gap about 0.4 eV wider than the given order's."]}, "run_times": {"this_property": ["r²SCAN+U single point with electric field gradients (18 atoms, 216 k-points, spin-polarised): 36 s on 4 vCPUs (AMD EPYC).", "r²SCAN+U single point (18 atoms, 216 k-points, spin-polarised): 45 s on 4 vCPUs (AMD EPYC).", "Together these used 5.4 vCPU-minutes."]}}